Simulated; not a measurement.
{"formula": "FeP4O12", "space_group": "Pnma", "property": "Bader charges", "method": {"name": "r²SCAN+U (U = 2.5 eV on Fe), with Bader's analysis of the density", "program": "our DFT code", "known_error": "In our tests on over 100 crystals, our DFT code's and VASP's mean charges of an element differed by 0.01 e in the median, and by about 0.3 e at most, in perchlorates, where our DFT code's match a calculation with all the electrons."}, "notes": ["Sites are numbered by element in the order of the structure's list, and are given only where an element's atoms differ by 0.05 e or more.", "A Bader charge is not an oxidation state: in a salt it's usually smaller, and in an alloy it also counts how the atoms share the space.", "Our own script averages the atoms' charges, and gives any maximum of the density on a bond between two like atoms of a non-metal or metalloid to those atoms.", "The remaining notes are on the crystal's structure and ground state.", "In our tests on oxides, the gap in r²SCAN with a U missed measured ones by 0.5 eV on average, and was about as often too wide as too narrow.", "r²SCAN+U can choose the wrong magnetic order, or give one to a crystal that really has none."], "values": {"mean_charges_e": {"Fe": 2.13, "P": 3.89, "O": -1.47}, "charges_of_unlike_sites_e": {"O1": -1.52, "O2": -1.13, "O3": -1.16, "O4": -1.48, "O5": -1.5, "O6": -1.5, "O7": -1.6, "O8": -1.6}, "mean_basin_volumes_Å3": {"Fe": 7.5, "P": 2.9, "O": 16.2}}, "structure": {"cell": {"a": 9.29, "b": 9.068, "c": 10.259}, "sites": [["Fe", "4c", 0.0141, 0.25, 0.2067], ["P", "4c", 0.2336, 0.25, 0.4837], ["P", "4c", 0.3081, 0.25, 0.8884], ["P", "8d", 0.2088, 0.5489, 0.6094], ["O", "4c", 0.1297, 0.25, 0.3733], ["O", "4c", 0.152, 0.25, 0.8511], ["O", "4c", 0.39, 0.25, 0.7631], ["O", "4c", 0.3899, 0.25, 0.452], ["O", "8d", 0.1071, 0.5884, 0.7158], ["O", "8d", 0.1379, 0.0939, 0.1246], ["O", "8d", 0.1468, 0.6128, 0.474], ["O", "8d", 0.1935, 0.1205, 0.5818]], "relaxed_in": "r²SCAN+U (U = 2.5 eV on Fe)", "starting_structure": "a calculated one from the Alexandria database"}, "ground_state": {"method": "r²SCAN+U", "program": "our DFT code", "energy_above_hull_meV_per_atom": 88, "magnetic_order": "antiferromagnetic"}, "run_times": {"this_property": ["Our DFT code, r²SCAN+U single point with Bader charges (136 atoms, 24 k-points, spin-polarised): 9.7 min on 32 vCPUs (Intel Xeon)."]}}